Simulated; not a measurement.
{"formula": "La4Cu6MnS10", "space_group": "P-1", "property": "relaxed structure and ground state", "method": {"name": "r²SCAN+D3", "program": "dft", "in_general": "The crystal is relaxed with density functional theory in a plane-wave PAW code, using r²SCAN+D3, with spin. That is r²SCAN, a meta-GGA functional, with the D3(BJ) correction for dispersion forces. DFT starts from a learned potential's guess (PET-MAD or PET-OMat) where that lies near the starting structure, and from the starting structure too where the guess goes far. A few collinear magnetic orders are tried wherever a moment survives, and the relaxation keeps the starting symmetry unless such an order lowers it. All this is at 0 K, for perfectly ordered crystals, without zero-point energy, spin–orbit coupling or a Hubbard U. D3 adds an attraction between pairs of atoms, whose strength goes by their elements and their numbers of neighbours. It is used with Becke–Johnson damping and without its three-body term. D4 has one, but its pair terms differ too, since they depend on charges and have other fitted numbers. In the binding between layers, chains or molecules, that difference outweighed the triples in about half of 38 crystals that we compared. For some elements the pairs' strength can change abruptly with the number of neighbours, which put steps of up to 75 meV per atom in the energies of their measured crystals as we scaled the cells. Such steps turned up with Cr, Mn, Fe, Co, Ni, Ge, Mo, Tc, Ru, Pd, In, Sn, W, Re, Tl and Pb, though seldom with some of them."}, "notes": ["The dispersion term of r²SCAN+D3 can change abruptly with an atom's number of neighbours. As we scaled measured crystals' cells, this put steps of up to 75 meV per atom in the energies of some with Mn. We didn't check this crystal or its elements' references for such a step. One could make its cell and energy wrong."], "caution": "Some of these results are doubtful; see the notes after them.", "values": {"volume_Å3_per_atom": 19.01, "density_g_per_cm3": 5.46, "formation_energy_eV_per_atom": -1.45, "band_gap_eV": 1.72, "least_direct_gap_eV": 1.72, "magnetic_order": "antiferromagnetic", "net_spin_moment_μB_per_formula_unit": 0.0, "largest_atomic_spin_moment_μB": 4.32}, "structure": {"cell": {"a": 6.548, "b": 7.27, "c": 8.768, "alpha": 83.58, "beta": 74.33, "gamma": 89.91}, "sites": [["La", "2i", 0.2251, 0.4264, 0.6729], ["La", "2i", 0.4421, 0.0897, 0.253], ["Cu", "2i", 0.0553, 0.8378, 0.5497], ["Cu", "2i", 0.1684, 0.4038, 0.0739], ["Cu", "2i", 0.2746, 0.7036, 0.1564], ["Mn", "1a", 0, 0, 0], ["S", "2i", 0.0264, 0.9151, 0.2838], ["S", "2i", 0.1829, 0.4089, 0.3322], ["S", "2i", 0.1808, 0.6915, 0.9183], ["S", "2i", 0.3732, 0.2053, 0.9264], ["S", "2i", 0.4097, 0.7711, 0.499]], "relaxed_in": "r²SCAN+D3", "starting_structure": "a measured one from the Crystallography Open Database", "before_relaxation": {"space_group": "P-1", "cell": {"a": 6.608, "b": 7.325, "c": 8.784, "alpha": 83.46, "beta": 74.4, "gamma": 90}, "sites": [["La", "2i", 0.2226, 0.4264, 0.6741], ["La", "2i", 0.4391, 0.0902, 0.2543], ["Cu", "2i", 0.0617, 0.8378, 0.5549], ["Cu", "2i", 0.1653, 0.4006, 0.0739], ["Cu", "2i", 0.2822, 0.6996, 0.1607], ["Mn", "1a", 0, 0, 0], ["S", "2i", 0.028, 0.9134, 0.2838], ["S", "2i", 0.182, 0.4085, 0.3344], ["S", "2i", 0.1878, 0.6903, 0.9166], ["S", "2i", 0.3669, 0.199, 0.9267], ["S", "2i", 0.4161, 0.7692, 0.4976]]}}, "measured": ["Measured at an unlisted temperature: a = 6.608 Å, b = 7.325 Å, c = 8.784 Å, α = 83.46°, β = 74.40° and γ = 90.00° (Ijjaali et al., Journal of Solid State Chemistry 172, 127, 2003; COD 1531571). The relaxed volume is 1.8% smaller. In the measured cell, the relaxed fractional coordinates put every atom within 0.08 Å of its measured place."], "notes_on_the_results": {"notes": ["Relaxed La₄Cu₆MnS₁₀: space group P-1, 21 atoms in the primitive cell, 19.01 Å³ per atom, 5.46 g/cm³", "Neighbours: La1 has 7 S at 2.87 to 3.09 Å and 4 Cu at 3.26 to 3.42 Å [1 more S at 3.85 Å]. La2 has 7 S at 2.87 to 3.04 Å and 4 Cu at 3.29 to 3.45 Å. Cu1 has 4 S at 2.30 to 2.41 Å, 1 Cu at 2.59 Å and 3 La (1 at 3.32, 1 at 3.36 and 1 at 3.45 Å) [CuS₄ tetrahedron, angles 101 to 116°]. Cu2 has 4 S at 2.24 to 2.37 Å, 1 Cu at 2.53 Å, 3 La (1 at 3.26, 1 at 3.41 and 1 at 3.42 Å) and 1 Mn at 3.33 Å [CuS₄ tetrahedron, angles 98 to 118°; 1 more Cu at 3.10 Å]. Cu3 has 4 S at 2.30 to 2.47 Å, 1 Cu at 2.53 Å, 1 Mn at 3.23 Å and 2 La at 3.29 and 3.30 Å [CuS₄ tetrahedron, angles 101 to 118°]. Mn has 6 S (2 at 2.55, 2 at 2.62 and 2 at 2.75 Å) [MnS₆ octahedron, angles 85 to 95°]. S1 has 3 Cu (1 at 2.38, 1 at 2.39 and 1 at 2.41 Å), 1 Mn at 2.55 Å and 2 La at 2.91 and 2.94 Å. S2 has 3 Cu (1 at 2.30, 1 at 2.33 and 1 at 2.47 Å) and 3 La (1 at 2.91, 1 at 2.94 and 1 at 3.09 Å). S3 has 3 Cu (1 at 2.34, 1 at 2.35 and 1 at 2.37 Å), 1 Mn at 2.62 Å and 2 La at 2.89 and 3.00 Å. S4 has 2 Cu at 2.24 and 2.30 Å (113° apart), 1 Mn at 2.75 Å and 3 La (1 at 2.87, 1 at 2.97 and 1 at 3.04 Å). S5 has 1 Cu at 2.30 Å and 4 La at 2.87 to 2.95 Å. The shortest La–Mn distance is 3.83 Å.", "Formation energy: −1.450 eV per atom, from double hcp La (space group P6_3/mmc), fcc Cu (space group Fm-3m), antiferromagnetic δ-Mn (space group Im-3m, not its usual form) and orthorhombic S₈ (space group Fddd).", "D3's coefficients for Mn aren't steady in this crystal. As its lengths go from 85% to 102%, their change moves D3's energy by 9.6 meV per atom, by the program s-dftd3. In our tests of HSE06+D3, crystals in which it moved by over 8 meV per atom typically came out 2% larger in volume than in r²SCAN+rVV10, and others 3% smaller. So this cell and its energy may be false.", "Magnetism: antiferromagnetic, with no net moment. Spins are opposed in all of the Mn–Mn pairs at 6.55 Å and in none at 7.27 Å. The spins form alternating (101) layers, 5.9 Å apart. The moments within atomic spheres, whose radii are about 0.4 of each atom's shortest bond and so grow with it, are Mn ±4.32 μB. With these spins parallel, the net moment is 5.00 μB per formula unit, which counts the spin outside the spheres too.", "This is the lowest state found from eight collinear starts. On the structure relaxed from parallel spins, rougher runs with fewer k-points give the states these energies in meV per Mn, by the share of Mn–Mn pairs that are opposed: this order (all at 6.55 Å, none at 7.27 Å and all at 8.77 Å), −3.4; all at 6.55 Å, all at 7.27 Å and all at 8.77 Å, −3.2; none at 6.55 Å, all at 7.27 Å and all at 8.77 Å, −3.1; none at 6.55 Å, none at 7.27 Å and all at 8.77 Å, −3.1; parallel, 0. With the full k-points, and relaxed only where that promised a gain, this state lies 2.6 meV per Mn below parallel spins. Relaxing this order promised next to no gain, so its structure is the one to which the parallel start relaxed. The list leaves out further states, from −2.9 up.", "Band gap (r²SCAN+D3): 1.72 eV, direct. That is in the zone of the magnetic cell, which is twice as large as the crystal's primitive cell and folds its bands."], "on_the_method": {"caveats": ["D3's coefficients for Mn aren't steady in this crystal. As its lengths go from 85% to 102%, their change moves D3's energy by 9.6 meV per atom, by the program s-dftd3. In our tests of HSE06+D3, crystals in which it moved by over 8 meV per atom typically came out 2% larger in volume than in r²SCAN+rVV10, and others 3% smaller. So this cell and its energy may be false.", "D3's coefficients change steeply with this crystal's size, which may have given it a false cell, energy, modulus or magnetic order."]}}, "run_times": {"this_calculation": ["The learned potential PET-OMat, first guess at the structure, which DFT may not use (21 atoms): 13 s on 4 vCPUs (AMD EPYC).", "r²SCAN+D3 single point, 15 runs (spin-polarised): from 7 s (21 atoms, 24 k-points, light settings) to 52 s (21 atoms, 96 k-points) on 16 vCPUs (AMD EPYC), summing to 4.9 min.", "r²SCAN+D3 single point (21 atoms, 16 k-points, spin-polarised, light settings): 13 s on 4 vCPUs (AMD EPYC).", "r²SCAN+D3 relaxation (21 atoms, 30 k-points, spin-polarised, 6 steps): 22 s on 16 vCPUs (AMD EPYC).", "r²SCAN+D3 single point with band energies, 2 runs (42 atoms, 48 k-points, spin-polarised): 1.7 min (bands at 14 k-points) and 3.4 min (bands at 82 k-points) on 16 vCPUs (AMD EPYC).", "s-dftd3, D3 dispersion energies at several volumes (21 atoms): 2 s on 4 vCPUs (AMD EPYC).", "Together these used 2.8 vCPU-hours."]}}